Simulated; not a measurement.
{"formula": "Ti2Ga3", "space_group": "Fdd2", "property": "relaxed structure and formation energy", "method": {"name": "r²SCAN", "program": "dft", "known_error": "On alloys and other crystals with few anions or none in our tests, it missed measured formation enthalpies by 0.05 eV per atom and volumes by 1.5% on average. Its competing phases and elements may have used any of our builds. Put on one zero, their energies agreed within 0.13 meV per atom in nine of ten, but about one magnetic run in fifty ended in another state."}, "notes": ["A learned potential took the relaxation's first steps, and DFT finished it. No distortion of lower symmetry was looked for, except any that an order of spins or orbitals brings, so the crystal may be unstable against one.", "The hull is built from a list of measured and predicted phases of these elements, in the same method. Most of those were relaxed by a learned potential and then loosely by DFT, which in a few left the potential's cell as it was.", "In our tests the cohesive energies of 22 transition metals missed by 0.4 eV per atom on average, and a compound carries its elements' errors in proportion.", "The states at the Fermi level are averaged over about 0.1 eV.", "A label such as Ga1 counts that element's sites, in the structure's order.", "The formation energy is relative to ω-Ti (lower in r²SCAN than its usual form) and α-Ga."], "structure": {"cell": {"a": 9.095, "b": 13.013, "c": 5.257}, "sites": [["Ti", "16b", 0.061, 0.1973, 0], ["Ga", "8a", 0, 0, 0.1092], ["Ga", "16b", 0.0651, 0.1115, 0.5154]], "relaxed_in": "r²SCAN", "before_relaxation": {"source": "a calculated one from the Alexandria database", "space_group": "Fdd2", "cell": {"a": 9.174, "b": 13.085, "c": 5.301}, "sites": [["Ti", "16b", 0.0592, 0.1974, 0], ["Ga", "8a", 0, 0, 0.1031], ["Ga", "16b", 0.0643, 0.1104, 0.5168]]}}, "values": {"formation_energy_eV_per_atom": -0.499, "energy_above_hull_meV_per_atom": 8, "cohesive_energy_eV_per_atom": 4.08, "band_gap_eV": 0.0, "states_at_fermi_level_per_eV_per_atom": 0.49, "unenhanced_sommerfeld_coefficient_mJ_per_K2_per_mol_of_atoms": 1.15, "density_g_per_cm3": 6.51, "volume_Å3_per_atom": 15.55, "magnetic_order": "none", "dimensions_of_bonding": 3, "is_polar": true, "nearest_neighbours_Å": {"Ga–Ga": 2.6, "Ti–Ga": 2.64}, "neighbours": {"Ti": "9 Ga at 2.64 to 3.00 Å and 4 Ti (2 at 3.17 and 2 at 3.23 Å)", "Ga1": "4 Ga (2 at 2.60 and 2 at 2.65 Å) and 6 Ti (2 at 2.64, 2 at 2.69 and 2 at 3.00 Å)", "Ga2": "5 Ga (1 at 2.60, 3 at 2.65 and 1 at 3.13 Å) and 6 Ti at 2.71 to 2.93 Å"}, "lowest_mixture_of_other_formulas": [{"formula": "TiGa2", "space_group": "I4_1/amd", "share_of_atoms": 0.6, "formation_energy_eV_per_atom": -0.483, "structure_is_from": "the Materials Project"}, {"formula": "TiGa", "space_group": "P4/mmm", "share_of_atoms": 0.4, "formation_energy_eV_per_atom": -0.527, "structure_is_from": "the Materials Project"}], "energy_above_that_mixture_meV_per_atom": 2}, "measured": ["Measured on Ti2Ga3 (P4/m): volume 15.84 Å³/atom (diffraction)."], "notes_on_the_results": {"notes": ["The crystal lies 8 meV per atom above another structure of this formula, a measured one (COD 1522704) in space group P4/m. That structure has a formation energy of −0.507 eV per atom and 15.5 Å³ per atom, and is listed with 10 atoms in its primitive cell. On its own mesh of k-points, that structure's gap is zero in r²SCAN.", "The relaxed crystal is itself among the listed phases, one built by analogy with a form of Hf₂Ga₃.", "No lower state came from starting with parallel or opposed spins."]}, "run_times": {"relaxation_and_ground_state": ["The learned potential PET-MAD, first guess at the structure, which DFT may not use (10 atoms): 9 s on 4 vCPUs (Intel Xeon).", "r²SCAN single point, 7 runs (10 atoms): from 12 s (63 k-points, spin-polarised) to 30 s (576 k-points) on 4 vCPUs (AMD EPYC), summing to 2.3 min.", "r²SCAN single point, 5 runs (spin-polarised, light settings): from 12 s (10 atoms, 245 k-points) to 23 s (20 atoms, 120 k-points) on 16 vCPUs (AMD EPYC), summing to 74 s.", "r²SCAN relaxation, 2 runs (10 atoms): 14 s (245 k-points, 5 steps) and 19 s (576 k-points, 4 steps) on 16 vCPUs (AMD EPYC).", "r²SCAN single point with band energies (10 atoms, 300 k-points, bands at 254 k-points): 19 s on 16 vCPUs (AMD EPYC).", "Together these used 43 vCPU-minutes."]}}